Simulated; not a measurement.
{"formula": "SrPtAuAl5", "space_group": "Imm2", "property": "surface energy and work function", "of": {"face": "(0 1 1)", "terminations": ["Al, with Au at 0.59 Å beneath it as cut", "Sr, with Al at 0.97 Å and Pt at 1.56 Å beneath it as cut"]}, "method": {"name": "r²SCAN on a slab", "program": "dft", "known_error": "In our r²SCAN tests, work functions were 0.2 eV too low on average and up to 0.7 (37 faces of 16 crystals), and five elements' mean surface energies within 21% of measurement; compounds' are untested."}, "notes": ["The surface stress is rough: in our test on one face of a metal, it went from 0.8 to 1.9 N/m with the mesh and the thickness.", "The slab's two sides differ, so its energy and stress are their means, and any pair of numbers is in the order of the terminations.", "The slab is bare and stoichiometric. A learned potential (PET-OMat) chose its cut and starting positions, from which r²SCAN relaxed it, with its middle held. A reconstruction may have been missed, and no other thickness was tried.", "The values leave out spin–orbit coupling."], "values": {"mean_surface_energy_J_per_m2": 1.36, "work_function_eV": [4.48, 2.35], "mean_tensile_surface_stress_averaged_over_directions_N_per_m": 1.0, "outer_atoms_move_out_from_slab_middle_A": [{"Al": -0.2}, {"Sr": -0.2}]}, "structure": {"cell": {"a": 4.139, "b": 7.418, "c": 10.032}, "sites": [["Sr", "2a", 0, 0, 0], ["Pt", "2b", 0, 0.5, 0.239], ["Au", "2b", 0, 0.5, 0.755], ["Al", "2b", 0, 0.5, 0.0004], ["Al", "4d", 0, 0.1823, 0.6552], ["Al", "4d", 0, 0.1929, 0.3492]], "relaxed_in": "r²SCAN", "starting_structure": "a calculated one from the Open Quantum Materials Database", "slab": {"atoms": 24, "thickness_A": 17.9, "surface_cell": {"a": 4.14, "b": 6.57, "gamma": 71.6}}}, "ground_state": {"method": "r²SCAN", "program": "dft", "energy_above_hull_meV_per_atom": 13, "magnetic_order": "none"}, "notes_on_the_results": {"notes": ["The cut breaks 27.1 Sr–Al (3.43 to 3.78 Å), 7.7 Al–Al (2.99 Å), 7.7 Sr–Au (3.29 Å), 3.9 Au–Al (2.56 Å) and 3.9 Pt–Al (2.53 Å) bonds per nm², for the two new faces together.", "Another cut of this face gives 1.33 J/m², as the mean of its two sides."]}, "run_times": {"this_property": ["The learned potential PET-OMat, first guess at the structure, which DFT may not use (8 atoms): 10 s on 4 vCPUs (AMD EPYC).", "The learned potential PET-OMat, screening and relaxations of candidate slabs, 3 runs (at most 112 atoms): from 24 s (1 face) to 4.3 min (13 faces) on 16 vCPUs, summing to 5.7 min.", "r²SCAN relaxation in a fixed cell, 4 runs (cell with vacuum): from 64 s (32 atoms, 25 k-points, 6 steps) to 3.2 min (48 atoms, 30 k-points, 5 steps) on 16 vCPUs (Intel Xeon), summing to 7.1 min.", "r²SCAN single point, 8 runs: from 31 s (8 atoms, 1,536 k-points) to 3.6 min (48 atoms, 63 k-points, cell with vacuum) on 16 vCPUs (Intel Xeon), summing to 11 min.", "Together these used 6.4 vCPU-hours.", "These runs were for 4 cuts of its faces together."]}}